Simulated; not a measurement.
{"formula": "Sr2La2MgRuO8", "space_group": "P-1", "property": "magnetic ground state among collinear orders", "method": {"name": "r²SCAN", "program": "dft", "known_error": "On oxides and halides that come out as metals without a U in our tests, it told rightly whether a magnet has a net moment or is an antiferromagnet in 25 of 44, and gave moments to 32 of 38 that have no magnetic order. Its competing phases and elements may have used one too. Put on one zero, their energies agreed within 0.13 meV per atom in nine of ten, but about one magnetic run in fifty ended in another state."}, "notes": ["The moments are spins alone, and a site's is that within a sphere whose radius is about 0.4 of its atom's shortest bond. That holds only a third to three quarters of a 4d or 5d ion's spin.", "A label such as Ru2 counts that element's sites, in the structure's order.", "Without a U, r²SCAN can turn an insulating oxide or halide with moments into a metal.", "r²SCAN can give a metal moments that are too large, or that the real one lacks, and can choose the wrong order."], "caution": "Some of these results are doubtful; see the notes after them.", "structure": {"cell": {"a": 6.883, "b": 7.792, "c": 15.185, "alpha": 82.4, "beta": 80.81, "gamma": 73.63}, "sites": [["Sr", "2i", 0.003, 0.4314, 0.2841], ["Sr", "2i", 0.0093, 0.9237, 0.2808], ["Sr", "2i", 0.2444, 0.5742, 0.4655], ["Sr", "2i", 0.2458, 0.0709, 0.4618], ["La", "2i", 0.2375, 0.9329, 0.0362], ["La", "2i", 0.2381, 0.4283, 0.0337], ["La", "2i", 0.4871, 0.432, 0.793], ["La", "2i", 0.4888, 0.9274, 0.7898], ["Mg", "2i", 0.1152, 0.2527, 0.874], ["Mg", "2i", 0.1175, 0.7527, 0.8741], ["Ru", "2i", 0.3712, 0.7531, 0.6249], ["Ru", "2i", 0.3723, 0.2488, 0.6248], ["O", "2i", 0.011, 0.7469, 0.0013], ["O", "2i", 0.0873, 0.342, 0.5871], ["O", "2i", 0.0949, 0.8214, 0.5794], ["O", "2i", 0.1212, 0.5016, 0.8743], ["O", "2i", 0.1434, 0.9951, 0.877], ["O", "2i", 0.1865, 0.6743, 0.167], ["O", "2i", 0.1974, 0.1506, 0.156], ["O", "2i", 0.2414, 0.7544, 0.7468], ["O", "2i", 0.259, 0.2466, 0.7494], ["O", "2i", 0.3445, 0.8426, 0.3324], ["O", "2i", 0.353, 0.3191, 0.3232], ["O", "2i", 0.3636, 0.0035, 0.6238], ["O", "2i", 0.3916, 0.4945, 0.6299], ["O", "2i", 0.4315, 0.1762, 0.9228], ["O", "2i", 0.4459, 0.6502, 0.9097], ["O", "2i", 0.4913, 0.2522, 0.4985]], "relaxed_in": "r²SCAN", "starting_structure": "a calculated one from the Alexandria database"}, "values": {"magnetic_order": "antiferromagnetic", "kind_of_order_is_decided_in_this_method": false, "net_moment_μB_per_formula_unit": 0.0, "site_moments_μB": {"Ru2": [1.05, -1.05], "Ru1": [1.02, -1.02], "O16": [0.22, -0.22], "O9": [0.09, -0.09], "O8": [0.09, -0.09], "O2": [0.05, -0.05], "O3": [0.04, -0.04], "O10": [0.03, -0.03], "O12": [0.21, -0.21]}, "list_of_orders": [{"order": "parallel spins", "energy_meV_per_magnetic_atom": 0}, {"order": "spins opposed in none of the Ru–Ru pairs at 3.90 Å, none at 5.52 Å, none at 6.85 Å and all at 11.70 Å", "energy_meV_per_magnetic_atom": 0.0}, {"order": "spins opposed in none of the Ru–Ru pairs at 3.90 Å, none at 5.52 Å, all at 6.85 Å and all at 11.70 Å", "energy_meV_per_magnetic_atom": 3.5}, {"order": "spins opposed in none of the Ru–Ru pairs at 3.90 Å, none at 5.52 Å, all at 6.85 Å and none at 11.70 Å", "energy_meV_per_magnetic_atom": 3.5}, {"order": "the ground state's order (spins opposed in 1/3 of the Ru–Ru pairs at 3.90 Å, half at 5.52 Å, 1/4 at 6.85 Å and none at 11.70 Å)", "energy_meV_per_magnetic_atom": 4.2}, {"order": "spins opposed in all of the Ru–Ru pairs at 3.90 Å, none at 5.52 Å, half at 6.85 Å and all at 11.70 Å", "energy_meV_per_magnetic_atom": 128}]}, "ground_state": {"method": "r²SCAN", "program": "dft", "energy_above_hull_meV_per_atom": 19}, "notes_on_the_results": {"notes": ["By their coarse meshes of k-points, the list's energies can be several meV off.", "The crystal's relaxation began in space group C2/m with 28 atoms in the primitive cell, and didn't keep that symmetry.", "The magnetic order is undecided, since the lowest states are too close to rank with confidence. One of them has a net moment of 2.0 μB per formula unit, and the values are for another. Spins are parallel out to 3.86 Å, and opposed in half of the Ru1–Ru2 pairs at 3.92 Å and in none of the Ru1–Ru1 pairs at 5.49 Å. The spins form (010) layers 3.8 Å apart, two up and two down. The pairs that O bridges at over 140° are Ru–O–Ru at 3.86 Å (177°), all parallel; and Ru–O–Ru at 3.92 Å (171 to 176°), half opposed.", "This is the lowest state found from 14 collinear starts. The list's distances and energies, per Ru, are from rougher runs with fewer k-points, on the structure relaxed from parallel spins. With the two compared states relaxed and with the full k-points, this state lies 2.6 meV per Ru below parallel spins. The list leaves out further states, from +28 up.", "The ground state's Fermi level lies less than 0.1 eV below a gap of about 0.3 eV, with 2 holes between them for every 112 atoms.", "The ground state leaves out spin–orbit coupling, which is strong on Ru, and can change or remove the moments, and with them the order and any gap."]}}